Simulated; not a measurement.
{"material": "amorphous Zr₀.₆Hf₀.₄O₂ on Ge", "family": "amorphous insulators on silicon, germanium and other cubic channels", "design": {"channel": "Ge", "host": "Zr", "guest": "Hf", "share": 0.4, "nitrogen": 0}, "what": "one periodic stack of amorphous Zr₀.₆Hf₀.₄O₂ and Ge(001), with two interfaces", "formula": "Hf16Zr24Ge88O96", "method": "A stack is periodic, with two abrupt interfaces on Ge(001), and has no native oxide, interlayer, hydrogen or fixed charge. The insulator has just enough extra anions to take the electrons of the faces' cut bonds. The insulator was melted and quenched between the faces by the learned potential PET-MAD, with every mass set to 25 u, under restraints that keep the channel whole, its back bonds free of anions, the anions apart and the film unpolarised. Then r²SCAN relaxed it for up to about eight steps at one k-point, with the channel's inner planes held, and lined up the two sides by the potentials at their atoms. The insulator's edges are medians over 6 cells of the glass alone, which PET-MAD quenched and r²SCAN relaxed. They are from PBE0 with 1/ε∞ of exact exchange, in one snapshot of PET-MAD's zero-point and 300 K vibrations. The channel's edges are HSE06's at r²SCAN's lattice, with the valence edge raised as spin–orbit coupling raises r²SCAN's. The code is our DFT code, but for the channel's lattice and spin–orbit shift and the glass's ε∞, which are VASP's.", "check_against_measurements": {"summary": "This method failed its check, against internal photoemission from one group on 12 channels and photoemission from seven groups on silicon. Between channels, a change in the insulator's conduction edge over the channel's valence edge was 0.68 eV off (root mean square), where 0.5 was allowed and predicting no change gives 0.70. A change of insulator was 0.69 eV off for electrons, against 0.64, and 0.87 for holes, against 0.92. Without silica, both were about twice as far off as predicting no change. Against internal photoemission, the conduction edges of insulators other than silica lay 0.5 eV too low on silicon, on average, and 0.5 eV too high on germanium. Barriers for holes were 0.7 eV too high on average, and Al₂O₃'s and HfO₂'s on silicon 0.9 to 2.3 eV too high. Nine of the alloy channels weren't compared, SiGe among them. The channel's gap, which the barrier for electrons subtracts, is unchecked, as are the density, the permittivity and the bonds.", "properties": {}}, "caveats": ["The potential feels no long-range field, and it sets where the ions near the interface end up, and so the interface's dipole. Melting eight pairs again in r²SCAN moved their mean barriers by up to 0.7 eV, and the standard errors leave that out.", "A stack has a gap if r²SCAN gives it over 0.3 eV at its one k-point. The others are averaged in, and the mean is unsound if they are the majority.", "By our own rule, a cell is partly crystallised if its cations' strongest Bragg peak is over half a perfect crystal's. Glassy ones have 0.15 to 0.4 of it, and some lie between.", "The hybrid's gaps of these glasses can miss those of real films by about 2 eV either way. Silica's is 9.9 eV against a measured 8.9 (Afanas'ev and Stesmans, 2000)."], "this_stack": {"electron_barrier_ev": 2.274, "hole_barrier_ev": 2.742, "r2scan_gap_at_one_k_point_ev": 0.86}, "mean_of_all_stacks": {"electron_barrier_ev": 2.233, "hole_barrier_ev": 2.783, "percent_with_a_gap": 100.0}, "partly_crystallised": false, "strongest_bragg_peak_of_the_cations": 0.239, "mean_atom_of_the_channel_faces": {"bonds_to_insulator_anions": 2.125, "bonds_to_insulator_cations": 0.0, "bonds_along_the_face": 0.0, "share_with_under_four_bonds": 0.0}, "largest_force_left_ev_angstrom": 0.116, "quench_ps": 13.8, "structure_from_learned_potential": {"lattice_angstrom": [[11.361, 0.0, 0.0], [0.0, 11.361, 0.0], [0.0, 0.0, 30.407]], "sites_fractional": [["Ge", 0.9949, 0.0441, 0.4745], ["Ge", 0.2251, 0.2382, 0.4686], ["Ge", 0.9747, 0.4838, 0.4647], ["Ge", 0.2799, 0.7965, 0.4692], ["Ge", 0.5307, 0.0088, 0.4643], ["Ge", 0.7651, 0.2719, 0.4653], ["Ge", 0.5309, 0.5357, 0.4728], ["Ge", 0.7579, 0.7353, 0.4692], ["Ge", 0.1254, 0.379, 0.4206], ["Ge", 0.3808, 0.1359, 0.4245], ["Ge", 0.1149, 0.8926, 0.4283], ["Ge", 0.3809, 0.6367, 0.4254], ["Ge", 0.6242, 0.3872, 0.4228], ["Ge", 0.8799, 0.1418, 0.4174], ["Ge", 0.6493, 0.8758, 0.4198], ["Ge", 0.8757, 0.624, 0.4172], ["Ge", 0.0068, 0.2578, 0.3717], ["Ge", 0.2513, 0.0041, 0.3775], ["Ge", 0.0058, 0.7565, 0.3765], ["Ge", 0.2559, 0.5072, 0.377], ["Ge", 0.5021, 0.2575, 0.3759], ["Ge", 0.7601, 0.0074, 0.3732], ["Ge", 0.5066, 0.7554, 0.3754], ["Ge", 0.7488, 0.501, 0.3728], ["Ge", 0.125, 0.125, 0.3269], ["Ge", 0.375, 0.375, 0.3269], ["Ge", 0.125, 0.625, 0.3269], ["Ge", 0.375, 0.875, 0.3269], ["Ge", 0.625, 0.125, 0.3269], ["Ge", 0.875, 0.375, 0.3269], ["Ge", 0.625, 0.625, 0.3269], ["Ge", 0.875, 0.875, 0.3269], ["Ge", 0.0, 0.0, 0.2802], ["Ge", 0.25, 0.25, 0.2802], ["Ge", 0.0, 0.5, 0.2802], ["Ge", 0.25, 0.75, 0.2802], ["Ge", 0.5, 0.0, 0.2802], ["Ge", 0.75, 0.25, 0.2802], ["Ge", 0.5, 0.5, 0.2802], ["Ge", 0.75, 0.75, 0.2802], ["Ge", 0.125, 0.375, 0.2335], ["Ge", 0.375, 0.125, 0.2335], ["Ge", 0.125, 0.875, 0.2335], ["Ge", 0.375, 0.625, 0.2335], ["Ge", 0.625, 0.375, 0.2335], ["Ge", 0.875, 0.125, 0.2335], ["Ge", 0.625, 0.875, 0.2335], ["Ge", 0.875, 0.625, 0.2335], ["Ge", 0.0, 0.25, 0.1868], ["Ge", 0.25, 0.0, 0.1868], ["Ge", 0.0, 0.75, 0.1868], ["Ge", 0.25, 0.5, 0.1868], ["Ge", 0.5, 0.25, 0.1868], ["Ge", 0.75, 0.0, 0.1868], ["Ge", 0.5, 0.75, 0.1868], ["Ge", 0.75, 0.5, 0.1868], ["Ge", 0.125, 0.125, 0.1401], ["Ge", 0.375, 0.375, 0.1401], ["Ge", 0.125, 0.625, 0.1401], ["Ge", 0.375, 0.875, 0.1401], ["Ge", 0.625, 0.125, 0.1401], ["Ge", 0.875, 0.375, 0.1401], ["Ge", 0.625, 0.625, 0.1401], ["Ge", 0.875, 0.875, 0.1401], ["Ge", 0.0024, 0.9938, 0.0919], ["Ge", 0.2517, 0.2518, 0.09], ["Ge", 0.9993, 0.5017, 0.0889], ["Ge", 0.2501, 0.7488, 0.0904], ["Ge", 0.4978, 0.0019, 0.0906], ["Ge", 0.7596, 0.2452, 0.094], ["Ge", 0.5007, 0.4967, 0.0935], ["Ge", 0.7518, 0.7559, 0.0917], ["Ge", 0.1322, 0.3762, 0.0397], ["Ge", 0.3825, 0.1347, 0.0406], ["Ge", 0.12, 0.8645, 0.0402], ["Ge", 0.3787, 0.6191, 0.0454], ["Ge", 0.6397, 0.3806, 0.0502], ["Ge", 0.9026, 0.1409, 0.0469], ["Ge", 0.63, 0.8851, 0.0436], ["Ge", 0.8916, 0.6501, 0.0428], ["Ge", 0.0357, 0.2506, 0.9809], ["Ge", 0.2307, 0.0213, 0.9987], ["Ge", 0.0449, 0.7196, 0.9763], ["Ge", 0.2558, 0.5067, 0.9899], ["Ge", 0.5461, 0.2448, 0.9974], ["Ge", 0.7565, 0.0324, 0.003], ["Ge", 0.5198, 0.7306, 0.0017], ["Ge", 0.7386, 0.5377, 0.0055], ["O", 0.7506, 0.3346, 0.7958], ["O", 0.5035, 0.6157, 0.8681], ["O", 0.8665, 0.3796, 0.4899], ["Zr", 0.1369, 0.3544, 0.7648], ["Zr", 0.0897, 0.6559, 0.7545], ["O", 0.6912, 0.7887, 0.7248], ["O", 0.2355, 0.5786, 0.779], ["O", 0.6895, 0.9268, 0.8712], ["O", 0.8803, 0.3889, 0.882], ["O", 0.3407, 0.8923, 0.7665], ["O", 0.5761, 0.9903, 0.5218], ["Zr", 0.5902, 0.5704, 0.5757], ["O", 0.117, 0.1379, 0.4897], ["O", 0.2738, 0.3218, 0.5139], ["Zr", 0.8847, 0.4629, 0.5619], ["Zr", 0.7115, 0.2935, 0.6271], ["Zr", 0.7532, 0.3055, 0.9287], ["O", 0.8476, 0.9832, 0.7035], ["Zr", 0.6509, 0.3041, 0.7365], ["O", 0.8973, 0.0304, 0.5184], ["O", 0.2747, 0.2397, 0.8716], ["O", 0.6454, 0.4717, 0.638], ["O", 0.3084, 0.3448, 0.7594], ["O", 0.9655, 0.2673, 0.7543], ["Zr", 0.2035, 0.3849, 0.5695], ["O", 0.7711, 0.6227, 0.575], ["Hf", 0.7436, 0.0689, 0.555], ["O", 0.1005, 0.774, 0.8102], ["O", 0.7871, 0.289, 0.6913], ["O", 0.0001, 0.5464, 0.5162], ["Zr", 0.9039, 0.3947, 0.8175], ["O", 0.7924, 0.9191, 0.5925], ["O", 0.5726, 0.9102, 0.6295], ["O", 0.6291, 0.1341, 0.6039], ["Zr", 0.9372, 0.3831, 0.6982], ["Zr", 0.3965, 0.9831, 0.8225], ["O", 0.4518, 0.8606, 0.8698], ["Zr", 0.1799, 0.4087, 0.8856], ["O", 0.0019, 0.4916, 0.7637], ["O", 0.1445, 0.7974, 0.9328], ["O", 0.564, 0.9243, 0.7933], ["Hf", 0.016, 0.198, 0.6061], ["O", 0.2673, 0.7056, 0.8695], ["O", 0.8374, 0.5637, 0.8249], ["Zr", 0.1781, 0.1167, 0.9007], ["O", 0.484, 0.1201, 0.8459], ["O", 0.4103, 0.8998, 0.4739], ["Zr", 0.6425, 0.1908, 0.8294], ["O", 0.065, 0.5463, 0.875], ["O", 0.4911, 0.7068, 0.791], ["O", 0.7178, 0.4001, 0.5663], ["O", 0.6454, 0.6383, 0.4916], ["O", 0.2916, 0.0009, 0.9438], ["O", 0.3207, 0.1137, 0.7852], ["O", 0.5567, 0.3293, 0.9477], ["Hf", 0.4532, 0.77, 0.6374], ["O", 0.6665, 0.1504, 0.9772], ["O", 0.9883, 0.2019, 0.6694], ["O", 0.9283, 0.7348, 0.7509], ["Hf", 0.7466, 0.9521, 0.7626], ["Zr", 0.9915, 0.0903, 0.7253], ["O", 0.6206, 0.6223, 0.9794], ["Zr", 0.083, 0.7188, 0.8749], ["O", 0.8432, 0.1885, 0.5904], ["Zr", 0.433, 0.8862, 0.545], ["O", 0.362, 0.1413, 0.6823], ["O", 0.9381, 0.699, 0.9281], ["O", 0.7086, 0.119, 0.7745], ["Hf", 0.0506, 0.9561, 0.8198], ["O", 0.4265, 0.7751, 0.958], ["Hf", 0.2682, 0.294, 0.6826], ["O", 0.1276, 0.5858, 0.9711], ["O", 0.4573, 0.5906, 0.6193], ["O", 0.7417, 0.1926, 0.8818], ["O", 0.4553, 0.691, 0.6983], ["O", 0.2772, 0.7738, 0.6247], ["O", 0.1196, 0.3997, 0.6966], ["O", 0.1663, 0.1891, 0.7266], ["Hf", 0.36, 0.6207, 0.8233], ["O", 0.1146, 0.9878, 0.7581], ["O", 0.6104, 0.4746, 0.7321], ["O", 0.1499, 0.9945, 0.6749], ["Hf", 0.8, 0.596, 0.6458], ["Zr", 0.7907, 0.6543, 0.7645], ["Hf", 0.8259, 0.5588, 0.8976], ["Zr", 0.4975, 0.455, 0.8972], ["O", 0.8468, 0.7818, 0.5127], ["O", 0.3859, 0.4151, 0.6753], ["O", 0.7258, 0.7088, 0.8912], ["O", 0.3157, 0.4651, 0.9364], ["O", 0.3357, 0.4526, 0.848], ["O", 0.8936, 0.2419, 0.9597], ["O", 0.0645, 0.8156, 0.5944], ["Zr", 0.3849, 0.2717, 0.8148], ["O", 0.493, 0.4979, 0.5269], ["O", 0.8654, 0.7615, 0.6468], ["O", 0.8374, 0.5392, 0.7062], ["O", 0.8198, 0.48, 0.96], ["O", 0.6149, 0.9878, 0.7071], ["O", 0.968, 0.6049, 0.6031], ["Zr", 0.1917, 0.9428, 0.6156], ["O", 0.5233, 0.2486, 0.7744], ["O", 0.9615, 0.8626, 0.8676], ["O", 0.6747, 0.4674, 0.8983], ["O", 0.5298, 0.3379, 0.8512], ["Hf", 0.271, 0.0267, 0.7261], ["Hf", 0.3203, 0.84, 0.9136], ["Zr", 0.7295, 0.8718, 0.6618], ["O", 0.3604, 0.98, 0.5928], ["O", 0.8168, 0.9445, 0.9609], ["Hf", 0.8933, 0.7776, 0.5769], ["O", 0.0499, 0.0938, 0.8609], ["O", 0.7029, 0.1815, 0.5048], ["O", 0.1137, 0.1081, 0.9707], ["Hf", 0.602, 0.7807, 0.8463], ["O", 0.7432, 0.7882, 0.8039], ["O", 0.8771, 0.4143, 0.6305], ["Hf", 0.8159, 0.8604, 0.9046], ["Zr", 0.5189, 0.07, 0.6593], ["O", 0.0334, 0.3431, 0.5653], ["O", 0.5818, 0.2396, 0.6753], ["O", 0.2132, 0.5394, 0.5937], ["Hf", 0.5123, 0.5272, 0.6807], ["O", 0.2041, 0.2728, 0.6199], ["O", 0.119, 0.6661, 0.6907], ["O", 0.6486, 0.697, 0.6471], ["O", 0.402, 0.9191, 0.6861], ["O", 0.0952, 0.0611, 0.5844], ["Hf", 0.1316, 0.6656, 0.6262], ["O", 0.112, 0.2939, 0.9286], ["O", 0.2402, 0.9637, 0.8613], ["Zr", 0.4967, 0.8344, 0.7388], ["O", 0.909, 0.0056, 0.7858], ["O", 0.2796, 0.7981, 0.5267], ["O", 0.5151, 0.7503, 0.5686], ["O", 0.0913, 0.3482, 0.8287]]}, "structure_after_r2scan": {"lattice_angstrom": [[11.361, 0.0, 0.0], [0.0, 11.361, 0.0], [0.0, 0.0, 30.407]], "sites_fractional": [["Ge", 0.9889, 0.0391, 0.474], ["Ge", 0.2189, 0.2285, 0.4674], ["Ge", 0.9776, 0.4667, 0.4651], ["Ge", 0.2688, 0.7964, 0.4751], ["Ge", 0.5191, 0.9911, 0.4639], ["Ge", 0.753, 0.2675, 0.4642], ["Ge", 0.5201, 0.5298, 0.4688], ["Ge", 0.7496, 0.722, 0.4685], ["Ge", 0.1228, 0.3669, 0.4181], ["Ge", 0.3789, 0.1283, 0.4255], ["Ge", 0.1109, 0.8889, 0.4298], ["Ge", 0.3688, 0.6383, 0.4274], ["Ge", 0.6174, 0.384, 0.4211], ["Ge", 0.8737, 0.1384, 0.4182], ["Ge", 0.6453, 0.8688, 0.4199], ["Ge", 0.8792, 0.6163, 0.4196], ["Ge", 0.9997, 0.2506, 0.3704], ["Ge", 0.2486, 0.9998, 0.3776], ["Ge", 0.0038, 0.7528, 0.3766], ["Ge", 0.2522, 0.5047, 0.3764], ["Ge", 0.498, 0.2523, 0.375], ["Ge", 0.7557, 0.0036, 0.3731], ["Ge", 0.5004, 0.7513, 0.3756], ["Ge", 0.7491, 0.4981, 0.373], ["Ge", 0.125, 0.125, 0.3269], ["Ge", 0.375, 0.375, 0.3269], ["Ge", 0.125, 0.625, 0.3269], ["Ge", 0.375, 0.875, 0.3269], ["Ge", 0.625, 0.125, 0.3269], ["Ge", 0.875, 0.375, 0.3269], ["Ge", 0.625, 0.625, 0.3269], ["Ge", 0.875, 0.875, 0.3269], ["Ge", 0.0, 0.0, 0.2802], ["Ge", 0.25, 0.25, 0.2802], ["Ge", 0.0, 0.5, 0.2802], ["Ge", 0.25, 0.75, 0.2802], ["Ge", 0.5, 0.0, 0.2802], ["Ge", 0.75, 0.25, 0.2802], ["Ge", 0.5, 0.5, 0.2802], ["Ge", 0.75, 0.75, 0.2802], ["Ge", 0.125, 0.375, 0.2335], ["Ge", 0.375, 0.125, 0.2335], ["Ge", 0.125, 0.875, 0.2335], ["Ge", 0.375, 0.625, 0.2335], ["Ge", 0.625, 0.375, 0.2335], ["Ge", 0.875, 0.125, 0.2335], ["Ge", 0.625, 0.875, 0.2335], ["Ge", 0.875, 0.625, 0.2335], ["Ge", 0.0, 0.25, 0.1868], ["Ge", 0.25, 0.0, 0.1868], ["Ge", 0.0, 0.75, 0.1868], ["Ge", 0.25, 0.5, 0.1868], ["Ge", 0.5, 0.25, 0.1868], ["Ge", 0.75, 0.0, 0.1868], ["Ge", 0.5, 0.75, 0.1868], ["Ge", 0.75, 0.5, 0.1868], ["Ge", 0.125, 0.125, 0.1401], ["Ge", 0.375, 0.375, 0.1401], ["Ge", 0.125, 0.625, 0.1401], ["Ge", 0.375, 0.875, 0.1401], ["Ge", 0.625, 0.125, 0.1401], ["Ge", 0.875, 0.375, 0.1401], ["Ge", 0.625, 0.625, 0.1401], ["Ge", 0.875, 0.875, 0.1401], ["Ge", 0.0011, 0.9938, 0.0925], ["Ge", 0.2481, 0.253, 0.0908], ["Ge", 0.0, 0.4992, 0.0896], ["Ge", 0.2506, 0.7472, 0.0914], ["Ge", 0.4957, 0.0001, 0.0922], ["Ge", 0.7591, 0.2453, 0.0941], ["Ge", 0.499, 0.4967, 0.094], ["Ge", 0.7514, 0.7541, 0.0921], ["Ge", 0.123, 0.3697, 0.039], ["Ge", 0.3743, 0.1289, 0.0429], ["Ge", 0.1181, 0.862, 0.0419], ["Ge", 0.3727, 0.6149, 0.0455], ["Ge", 0.6334, 0.3755, 0.0504], ["Ge", 0.8944, 0.1328, 0.0463], ["Ge", 0.6214, 0.878, 0.0452], ["Ge", 0.8849, 0.64, 0.0434], ["Ge", 0.018, 0.2378, 0.9828], ["Ge", 0.2231, 0.0164, 0.0011], ["Ge", 0.0331, 0.7186, 0.9806], ["Ge", 0.2452, 0.5018, 0.9923], ["Ge", 0.537, 0.2339, 0.0017], ["Ge", 0.7463, 0.0212, 0.0061], ["Ge", 0.5117, 0.7266, 0.0019], ["Ge", 0.7321, 0.5292, 0.0062], ["O", 0.7242, 0.3092, 0.7928], ["O", 0.49, 0.5926, 0.8737], ["O", 0.8492, 0.3839, 0.4886], ["Zr", 0.109, 0.3145, 0.7615], ["Zr", 0.0695, 0.6308, 0.7563], ["O", 0.6565, 0.7742, 0.7215], ["O", 0.2222, 0.5911, 0.7843], ["O", 0.6517, 0.8874, 0.8794], ["O", 0.8553, 0.3623, 0.8787], ["O", 0.3124, 0.8608, 0.7663], ["O", 0.5708, 0.9752, 0.521], ["Zr", 0.5652, 0.5462, 0.5728], ["O", 0.1079, 0.135, 0.4912], ["O", 0.2556, 0.3206, 0.5121], ["Zr", 0.8571, 0.4418, 0.5613], ["Zr", 0.6824, 0.2691, 0.6239], ["Zr", 0.7335, 0.2813, 0.9278], ["O", 0.8291, 0.9562, 0.6997], ["Zr", 0.6184, 0.2598, 0.7306], ["O", 0.8888, 0.0221, 0.518], ["O", 0.2463, 0.2229, 0.872], ["O", 0.6179, 0.4493, 0.6359], ["O", 0.2729, 0.339, 0.772], ["O", 0.9358, 0.235, 0.7498], ["Zr", 0.148, 0.384, 0.5577], ["O", 0.7459, 0.5999, 0.5751], ["Hf", 0.7294, 0.052, 0.5514], ["O", 0.0669, 0.7573, 0.8153], ["O", 0.7619, 0.2548, 0.6869], ["O", 0.0288, 0.5, 0.5191], ["Zr", 0.8744, 0.3748, 0.8136], ["O", 0.7712, 0.8991, 0.5908], ["O", 0.5378, 0.8839, 0.6182], ["O", 0.5999, 0.1141, 0.5982], ["Zr", 0.9071, 0.3559, 0.6953], ["Zr", 0.3819, 0.9585, 0.82], ["O", 0.4187, 0.8107, 0.8615], ["Zr", 0.147, 0.3893, 0.8821], ["O", 0.9883, 0.464, 0.7622], ["O", 0.1225, 0.7996, 0.9358], ["O", 0.5363, 0.9036, 0.7852], ["Hf", 0.9936, 0.1644, 0.6001], ["O", 0.2344, 0.6836, 0.8781], ["O", 0.8087, 0.5399, 0.8191], ["Zr", 0.161, 0.0937, 0.9015], ["O", 0.4692, 0.0935, 0.8445], ["O", 0.4045, 0.8862, 0.4792], ["Zr", 0.6192, 0.1806, 0.8279], ["O", 0.0198, 0.533, 0.8797], ["O", 0.4788, 0.6689, 0.793], ["O", 0.695, 0.3765, 0.5638], ["O", 0.6342, 0.6287, 0.4898], ["O", 0.2808, 0.9882, 0.9474], ["O", 0.3005, 0.0877, 0.7839], ["O", 0.5387, 0.3088, 0.9504], ["Hf", 0.432, 0.7312, 0.6377], ["O", 0.654, 0.1375, 0.9811], ["O", 0.9771, 0.1736, 0.6644], ["O", 0.9087, 0.7129, 0.7517], ["Hf", 0.7106, 0.9338, 0.7558], ["Zr", 0.9657, 0.0595, 0.7194], ["O", 0.6201, 0.6228, 0.9813], ["Zr", 0.0546, 0.7071, 0.8802], ["O", 0.8153, 0.1622, 0.5928], ["Zr", 0.434, 0.8765, 0.5513], ["O", 0.3301, 0.1079, 0.6777], ["O", 0.9194, 0.6917, 0.9349], ["O", 0.6703, 0.0989, 0.7702], ["Hf", 0.0055, 0.931, 0.8167], ["O", 0.422, 0.7712, 0.957], ["Hf", 0.2181, 0.2525, 0.6694], ["O", 0.1216, 0.5889, 0.9742], ["O", 0.4317, 0.5558, 0.6177], ["O", 0.7136, 0.1664, 0.8818], ["O", 0.4295, 0.6426, 0.6976], ["O", 0.2562, 0.7445, 0.6257], ["O", 0.0891, 0.3664, 0.6942], ["O", 0.1487, 0.1616, 0.7241], ["Hf", 0.34, 0.6115, 0.8315], ["O", 0.0859, 0.9677, 0.7579], ["O", 0.5787, 0.4297, 0.7259], ["O", 0.1301, 0.9608, 0.6736], ["Hf", 0.767, 0.5729, 0.6458], ["Zr", 0.7662, 0.6382, 0.7629], ["Hf", 0.8178, 0.5314, 0.8992], ["Zr", 0.477, 0.4327, 0.9014], ["O", 0.8383, 0.7587, 0.5138], ["O", 0.337, 0.3703, 0.6753], ["O", 0.7195, 0.6767, 0.89], ["O", 0.3086, 0.4523, 0.9421], ["O", 0.3094, 0.4445, 0.8548], ["O", 0.8779, 0.2257, 0.9585], ["O", 0.0445, 0.7862, 0.5956], ["Zr", 0.3596, 0.2485, 0.8167], ["O", 0.4813, 0.4784, 0.5213], ["O", 0.8362, 0.7374, 0.6465], ["O", 0.8099, 0.5151, 0.7062], ["O", 0.8107, 0.4642, 0.9612], ["O", 0.6083, 0.9864, 0.6918], ["O", 0.9455, 0.5814, 0.6015], ["Zr", 0.1758, 0.9133, 0.6129], ["O", 0.4944, 0.236, 0.7749], ["O", 0.9278, 0.8488, 0.8708], ["O", 0.6588, 0.4422, 0.9014], ["O", 0.5019, 0.3149, 0.8542], ["Hf", 0.248, 0.9983, 0.7255], ["Hf", 0.3029, 0.8269, 0.9141], ["Zr", 0.6979, 0.8541, 0.6548], ["O", 0.3426, 0.9742, 0.5959], ["O", 0.8021, 0.9335, 0.9631], ["Hf", 0.875, 0.7537, 0.5785], ["O", 0.0391, 0.0617, 0.859], ["O", 0.6953, 0.1727, 0.5037], ["O", 0.103, 0.0983, 0.9731], ["Hf", 0.5879, 0.7448, 0.849], ["O", 0.7159, 0.7712, 0.8022], ["O", 0.8465, 0.3969, 0.6297], ["Hf", 0.7917, 0.8349, 0.9102], ["Zr", 0.485, 0.0448, 0.6495], ["O", 0.9838, 0.311, 0.5617], ["O", 0.5449, 0.2245, 0.6687], ["O", 0.1875, 0.5068, 0.5985], ["Hf", 0.4709, 0.4755, 0.6777], ["O", 0.1624, 0.2513, 0.6069], ["O", 0.0983, 0.6363, 0.6926], ["O", 0.6197, 0.6819, 0.6443], ["O", 0.394, 0.8792, 0.6861], ["O", 0.071, 0.0226, 0.5823], ["Hf", 0.1089, 0.6376, 0.628], ["O", 0.0925, 0.2854, 0.9304], ["O", 0.245, 0.9537, 0.8677], ["Zr", 0.4634, 0.7837, 0.7408], ["O", 0.8696, 0.9821, 0.7831], ["O", 0.265, 0.8088, 0.533], ["O", 0.4869, 0.7172, 0.5663], ["O", 0.0603, 0.3294, 0.8278]]}, "definitions": "The barrier for holes is the channel's valence edge less the insulator's, and that for electrons is the insulator's conduction edge less the channel's. By our own rule, the glass's valence edge passes over one filled level for every 20 anions, which in oxides usually puts it 0.2 to 0.7 eV under the highest, and with nitrogen can put it further. Its conduction edge passes over up to as many empty levels that are spread over fewer than ten atoms.", "run_times": ["r²SCAN and HSE06 on the channel's crystal in our DFT code (8 atoms): 44 s on 16 vCPUs (Intel Xeon).", "melt, quench and vibrations of the glass with PET-MAD, 6 runs (99 atoms): 1,718 to 1,877 s each on 4 vCPUs (AMD EPYC).", "r²SCAN relaxation of the glass in our DFT code, 6 runs (99 atoms): 141 to 843 s each on 16 vCPUs (AMD EPYC, Intel Xeon).", "levels of the glass in our DFT code, once with HSE06 and twice with dielectric-dependent PBE0, 6 runs (99 atoms): 269 to 452 s each on 16 vCPUs (AMD EPYC).", "melt and quench of the insulator on the channel with PET-MAD, 10 runs (224 atoms): 1,155 to 3,379 s each on 16 vCPUs (AMD EPYC).", "r²SCAN relaxation of the stack in our DFT code, 10 runs (224 atoms): 191 to 580 s each on 16 vCPUs (AMD EPYC, Intel Xeon)."]}